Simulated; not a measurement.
{"formula": "Ta6AlSn", "space_group": "Pm-3", "property": "plasma frequency and Fermi velocity", "method": {"name": "r²SCAN", "program": "The DFT code and BoltzTraP2 26.3.1", "known_error": "In our tests on 28 metals, its plasma frequencies missed the measured ones by 13% in the median and were mostly too high, most of all in the magnets Fe and FeSn, at 1.7 and 2.6 times the measured."}, "notes": ["BoltzTraP2 interpolated the bands from 90 irreducible k-points. The sums over the Fermi surface are at 300 K, without spin–orbit coupling. The plasma frequency is Drude's, unscreened. All electrons are taken to have one mean free path λ, which isn't calculated. Correlations that make electrons heavier are left out.", "The remaining notes are on the crystal's structure and ground state.", "r²SCAN puts grey tin, the reference for Sn, about 0.1 eV per atom too far below white tin, the metal (against the real difference in Mehl et al., arXiv:2010.07168). So a metal's formation energy can be about 0.1 eV too high for each Sn atom, as our fit to measured intermetallics also finds, with a wide scatter. That changes its energy above the hull only where elemental Sn is a competing phase."], "values": {"plasma_frequency_eV": 4.07, "rms_fermi_velocity_1e5_m_per_s": 2.81, "resistivity_times_mean_free_path_1e-16_ohm_m2": 9.04}, "structure": {"cell": {"a": 5.241}, "sites": [["Ta", "6f", 0.2464, 0, 0.5], ["Al", "1a", 0, 0, 0], ["Sn", "1b", 0.5, 0.5, 0.5]], "relaxed_in": "r²SCAN", "starting_structure": "a guess, made by putting other elements into a known structure and scaling its cell"}, "ground_state": {"method": "r²SCAN", "program": "dft", "energy_above_hull_meV_per_atom": 61, "magnetic_order": "none"}, "notes_on_the_results": {"notes": ["On their own k-mesh, these sums have 1.44 states per eV and atom at the Fermi level."]}, "run_times": {"this_property": ["r²SCAN single point with band energies, 2 runs (8 atoms, 432 k-points): 7 s (bands at 38 k-points) and 15 s (bands at 90 k-points) on 4 vCPUs (AMD EPYC).", "r²SCAN single point with band energies (8 atoms, 432 k-points, bands at 320 k-points): 12 s on 16 vCPUs (AMD EPYC).", "BoltzTraP2, band interpolation and Boltzmann transport, 2 runs (8 atoms): 3 s (9 bands, 38 irreducible k-points) and 3 s (10 bands, 90 irreducible k-points) on 4 vCPUs (AMD EPYC).", "Together these used 5.1 vCPU-minutes."]}}